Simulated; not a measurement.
{"formula": "La2YNi4Ga2", "space_group": "C2/m", "property": "plasma frequency and Fermi velocity", "method": {"name": "r²SCAN", "program": "The DFT code and BoltzTraP2 26.3.1", "known_error": "In our tests on 28 metals, its plasma frequencies missed the measured ones by 13% in the median and were mostly too high, most of all in the magnets Fe and FeSn, at 1.7 and 2.6 times the measured."}, "notes": ["BoltzTraP2 interpolated the bands from 907 irreducible k-points. The sums over the Fermi surface are at 300 K, without spin–orbit coupling. The plasma frequency is Drude's, unscreened. All electrons are taken to have one mean free path λ, which isn't calculated. Correlations that make electrons heavier are left out."], "values": {"plasma_frequency_eV": 2.86, "rms_fermi_velocity_1e5_m_per_s": 3.13, "resistivity_times_mean_free_path_1e-16_ohm_m2": 20.4, "lowest_plasma_frequency_eV": 2.2, "highest_plasma_frequency_eV": 3.59, "resistivity_times_mean_free_path_along_best_axis_1e-16_ohm_m2": 14.1, "resistivity_times_mean_free_path_along_worst_axis_1e-16_ohm_m2": 30.9}, "structure": {"cell": {"a": 9.918, "b": 4.183, "c": 8.299, "beta": 98.84}, "sites": [["La", "4i", 0.3771, 0, 0.6231], ["Y", "2a", 0, 0, 0], ["Ni", "4i", 0.0837, 0, 0.6461], ["Ni", "4i", 0.2627, 0, 0.9145], ["Ga", "4i", 0.3209, 0, 0.2055]], "relaxed_in": "r²SCAN", "starting_structure": "a calculated one from the Open Quantum Materials Database"}, "ground_state": {"method": "r²SCAN", "program": "dft", "energy_above_hull_meV_per_atom": 45, "magnetic_order": "none"}, "notes_on_the_results": {"notes": ["The plasma frequency is 3.59 eV along b, 2.60 at 6° from the normal to the ab plane and 2.20 at 6° from a, with a root mean square of 2.86. On their own k-mesh, these sums have 0.60 states per eV and atom at the Fermi level.", "The resistivity times λ is 14.1 × 10⁻¹⁶ Ω m² along b, 22.9 normal to the ab plane and 30.9 along a, with a harmonic mean of 20.4."]}, "run_times": {"this_property": ["r²SCAN single point with band energies, 5 runs (9 atoms, 288 k-points): from 14 s (bands at 128 k-points) to 27 s (bands at 907 k-points) on 16 vCPUs (AMD EPYC), summing to 99 s.", "BoltzTraP2, band interpolation and Boltzmann transport, 3 runs (9 atoms, 7 bands): from 3 s (128 irreducible k-points) to 4 s (907 irreducible k-points) on 4 vCPUs (AMD EPYC), summing to 10 s.", "Together these used 27 vCPU-minutes."]}}